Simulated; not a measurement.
{"material": "amorphous Sb₁₉Ge₁₆Se₄₃Te₂₂", "nominal_atomic_percent": {"Ge": 16.0, "Sb": 19.0, "Se": 43.0, "Te": 22.0}, "how_its_cells_were_made": "A learned potential (a NEP) cooled 6 melts of about 100 atoms (starting temperature 1200 K) at 0.7 K/ps, under 0.3 GPa, and another, PET-MAD, annealed them. VASP, in r²SCAN+rVV10 without spin, then relaxed each glass's atoms and volume at 0 K. The melts were cooled under a load, which was chosen to bring six trial glasses near their measured densities. So fast a quench leaves more disorder than a real glass has, and the composition may really crystallise or unmix.", "cell": "Number 3 of 6. One cell's values scatter about the glass's.", "atoms_in_the_cell": {"Ge": 16, "Sb": 18, "Se": 42, "Te": 22}, "structure": {"method": "A learned potential's quench, last relaxed in r²SCAN+rVV10 by our DFT code.", "cubic_cell_side_angstrom": 14.685, "positions_angstrom": {"Ge": [[14.27, 1.78, 1.0], [13.54, 3.64, 12.64], [7.65, 1.26, 0.05], [14.24, 12.73, 0.01], [4.88, 13.0, 8.64], [2.58, 3.41, 6.43], [7.6, 7.43, 4.21], [10.8, 11.64, 9.69], [4.33, 8.96, 4.44], [11.99, 6.22, 3.63], [9.94, 6.02, 6.28], [5.64, 5.74, 11.14], [12.68, 7.05, 0.15], [7.7, 14.51, 2.8], [4.74, 2.87, 12.98], [10.45, 2.18, 6.82]], "Sb": [[13.17, 9.0, 7.7], [2.1, 11.66, 3.7], [10.08, 7.92, 12.75], [7.54, 11.03, 11.38], [12.16, 10.26, 1.59], [12.63, 14.16, 6.73], [13.6, 13.98, 11.12], [0.68, 4.77, 2.91], [7.92, 10.68, 4.6], [10.93, 14.47, 1.28], [5.12, 1.87, 4.25], [5.18, 13.3, 12.31], [3.29, 0.87, 1.03], [4.88, 6.57, 7.49], [2.1, 0.44, 8.38], [8.11, 13.9, 8.12], [8.85, 4.07, 9.16], [13.7, 5.49, 9.64]], "Se": [[6.64, 14.46, 4.89], [7.59, 8.68, 6.23], [13.45, 7.9, 2.33], [8.59, 1.98, 2.17], [5.2, 7.68, 9.86], [12.49, 8.89, 13.34], [11.93, 7.49, 9.36], [0.81, 1.8, 6.56], [2.88, 4.39, 4.29], [0.18, 13.4, 8.91], [8.59, 5.27, 4.45], [6.15, 14.24, 0.93], [12.58, 1.89, 14.01], [1.6, 2.85, 0.44], [9.46, 14.66, 13.86], [4.64, 2.28, 6.76], [3.02, 0.55, 3.61], [11.86, 4.81, 11.47], [8.62, 8.97, 2.73], [13.96, 5.43, 5.02], [8.48, 6.41, 8.12], [6.01, 0.27, 9.37], [0.11, 14.24, 1.76], [11.19, 7.82, 5.41], [6.28, 3.91, 9.74], [14.66, 10.58, 0.9], [5.38, 11.07, 4.05], [3.65, 4.72, 11.94], [6.74, 11.67, 7.93], [11.45, 4.34, 7.09], [3.76, 12.07, 10.51], [11.9, 12.63, 14.3], [3.25, 13.23, 6.94], [0.79, 13.06, 12.69], [9.39, 12.85, 2.69], [3.85, 8.85, 6.8], [13.66, 2.8, 3.05], [8.15, 2.54, 7.15], [12.81, 11.44, 10.86], [5.37, 6.97, 3.59], [2.32, 9.09, 3.26], [10.94, 0.8, 5.03]], "Te": [[7.27, 2.48, 12.43], [0.45, 7.22, 6.86], [5.98, 8.6, 13.87], [8.81, 10.32, 13.79], [3.3, 0.84, 12.22], [4.89, 3.26, 0.87], [7.14, 6.15, 13.24], [9.4, 9.46, 9.83], [0.72, 7.19, 11.22], [0.07, 11.53, 5.45], [2.64, 5.0, 8.46], [2.39, 9.88, 13.06], [3.34, 7.72, 14.39], [0.56, 2.76, 10.98], [12.17, 11.79, 3.96], [10.27, 6.23, 0.42], [10.82, 11.95, 7.11], [1.09, 9.0, 9.12], [14.67, 5.5, 14.14], [9.17, 13.42, 10.77], [11.6, 1.08, 8.87], [4.03, 11.73, 14.41]]}}, "density": {"method": "The volume that VASP's r²SCAN+rVV10 gave after the learned potential's quench.", "known_error": "It was about 4% under the measured density in 32 chalcogenide glasses and films.", "g_per_cm3": 4.97}, "thermal_conductivity": {"method": "Calculated by the harmonic theory of Allen and Feldman, in r²SCAN+rVV10 without spin, by our plane-wave PAW DFT code. That relaxed the cell's atoms again at its volume, to 0.003 eV/Å, and found its force constants by perturbation theory, at 300 eV and Γ. They were interpolated to 4×4×4 wavevectors. The long-ranged forces of the Born charges are left out in this cell, and the levels there are smeared by 0.05 eV. A mode's diffusivity sums its couplings to the others by the heat flux, and we gave that sum's delta function a Gaussian's standard deviation of 0.34 meV, which is four spacings of the lower half of the modes. The modes have Bose–Einstein statistics, and the structure is frozen at every temperature. Anharmonicity, the long free paths of sound waves, any electrons' heat and a film's interfaces are left out.", "known_error": "It usually reads low, and it failed its check on changes. For about 35 chalcogenide glasses and films at room temperature, it gave a median of about 0.75 of the measured value, and 0.6 to 1.15 for eight in ten. Most bulk selenides read about 0.7, as did Ge₂Sb₂Te₅, the best-measured film, while one laboratory's films and two Te-rich glasses mostly read high. It followed the changes among bulk Ge–Ga–Se glasses, but among like tellurides it did worse than assuming none. Other temperatures are unchecked, and many such glasses soften or crystallise below 600 K.", "cautions": ["Some of these results are doubtful; see the notes after them."], "at_300_k_w_per_m_k": 0.134, "along_x_y_and_z_at_300_k_w_per_m_k": [0.147, 0.127, 0.129], "by_temperature_w_per_m_k": {"100 K": 0.125, "150 K": 0.13, "200 K": 0.133, "250 K": 0.134, "300 K": 0.134, "400 K": 0.135, "500 K": 0.135, "600 K": 0.135}, "notes_on_the_results": {"cautions": ["In this cell, some interpolated modes away from Γ are imaginary, and are left out.", "Its response to a field was very uneven, or off by over 10% by the program's estimate, so it was run again without the field."]}}, "run_times": ["r²SCAN+rVV10 relaxation, perturbation theory with a field and Allen–Feldman sums in our DFT code (98 atoms): 1,271 s on 16 vCPUs (AMD EPYC).", "r²SCAN+rVV10 relaxation, perturbation theory and Allen–Feldman sums in our DFT code (98 atoms): 1,092 s on 16 vCPUs (AMD EPYC)."]}